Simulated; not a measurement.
{"formula": "Sr2CuS3", "space_group": "Immm", "property": "electric field gradients and quadrupole couplings", "method": {"name": "r²SCAN", "program": "dft", "known_error": "In our tests on 74 crystals, 83 quadrupole couplings of various elements lay typically 10% from the measured ones, and within 25% four times in five, though small ones can be far off."}, "notes": ["The gradients are for atoms at rest. Vzz is the tensor's principal value of largest size. A coupling is the size of eQVzz/h, for the isotope's tabulated quadrupole moment Q (Stone, IAEA, INDC(NDS)-0833, 2021). A site's number counts its element's sites in the structure's order."], "caution": "Some of these results are doubtful; see the notes after them.", "values": {"sites": {"Sr": {"Vzz_1e21_V_per_m2": -1.26, "asymmetry": 0.12, "isotope": "87Sr", "quadrupole_coupling_size_MHz": 9.3, "highest_NQR_line_MHz": 1.55}, "Cu": {"Vzz_1e21_V_per_m2": -1.86, "asymmetry": 0.8, "Vzz_axis": "along c (towards a neighbouring S)", "isotope": "63Cu", "quadrupole_coupling_size_MHz": 9.91, "highest_NQR_line_MHz": 5.46}, "S1": {"Vzz_1e21_V_per_m2": 15.7, "asymmetry": 0.51, "isotope": "33S", "quadrupole_coupling_size_MHz": 26.3, "highest_NQR_line_MHz": 13.7}, "S2": {"Vzz_1e21_V_per_m2": 8.94, "asymmetry": 0.18, "isotope": "33S", "quadrupole_coupling_size_MHz": 15.0, "highest_NQR_line_MHz": 7.54}}}, "structure": {"cell": {"a": 4.067, "b": 4.665, "c": 14.943}, "sites": [["Sr", "4i", 0, 0, 0.354], ["Cu", "2a", 0, 0, 0], ["S", "2d", 0.5, 0, 0.5], ["S", "4i", 0, 0, 0.154]], "relaxed_in": "r²SCAN", "starting_structure": "a calculated one from the Open Quantum Materials Database"}, "ground_state": {"method": "r²SCAN", "program": "dft", "energy_above_hull_meV_per_atom": 83, "magnetic_order": "none"}, "notes_on_the_results": {"notes": ["By Löwdin's projections, Cu's d orbitals hold 9.61 electrons, and dxy + dx²−y² − (dxz + dyz)/2 − dz² is +0.15, with z along the axis of Vzz. These counts move charge from anions to cations, so they compare only between sites with like neighbours, and to about 0.03 electron. A positive imbalance makes Vzz more positive, but uneven p orbitals, which aren't counted, often outweigh it.", "At Sr, S1 and S2, a coarser mesh of k-points may change the gradient by up to a quarter, or by 0.04 × 10²¹ V/m² where it is small.", "Where the asymmetry is near 1, Vzz's sign and axis say little."]}, "run_times": {"this_property": ["r²SCAN single point with electric field gradients, 2 runs (6 atoms): 6 s (1,728 k-points) and 11 s (3,087 k-points) on 16 vCPUs.", "r²SCAN single point (6 atoms, 720 k-points): 14 s on 4 vCPUs (AMD EPYC).", "Together these used 5.5 vCPU-minutes."]}}